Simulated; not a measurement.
{"material": "amorphous SiO₂/largely crystalline HfO₂ with an oxide layer of 75% Mg and 25% Ge", "family": "dipole layers between amorphous silica and largely crystalline hafnia", "design": {"dopant": "Ge", "codopant": "Mg", "share": 75}, "added_cations_1e14_per_cm2": {"Ge": 1.81, "Mg": 5.44}, "method": "Learned potentials made this structure. NEP89 quenched the two films, and PET-MAD relaxed them, and then, with every mass set to 25 u, melted the middle of the stack at 5000 K, held it at 3200 K for 4.5 ps, cooled it to 1400 K in 9 ps and then to 100 K, and relaxed it. r²SCAN at 500 eV (PAW, Γ point, dipole correction) then relaxed it for up to 12 steps, towards 0.12 eV/Å. Atoms tagged 0 stayed where the potentials put them, and those tagged 2 moved as one body. The undoped stacks' and crystalline oxides' values were calculated beforehand in the DFT code, with the same PAW files. A threshold shift is the vacuum step of a blank, which is the same stack with a layer of HfO₂, less this stack's.", "check_against_measurements": "This method missed its check: for six elements, differences between mean shifts were 0.32 V off, where 0.25 was allowed and predicting no change gives 0.44. That supports a large change's direction, and not its size. The other quantities are unchecked. No measured shift was compared for Ge.", "limits": "There is no silicon channel, gate metal or fixed charge, and the layer was put at the interface by hand. The potentials have no explicit long-range electrostatics. PET-MAD's energies favour large dipoles more than r²SCAN's do, so it probably exaggerates differences between layers. The slab's free faces can set its gap. The melt's height is fixed by an assumed volume for each oxide, which the added thickness mostly repeats.", "note": "This is one small glass. Its step scatters from glass to glass by 0.6 to 1.2 V, depending on the layer, so only the mean of many is a prediction. A state's shares are as the DFT code divides it among the atoms, and another division would give other shares.", "zero_of_the_shifts": "The blank only adds HfO₂ to HfO₂, which should shift nothing, yet its vacuum step lies 0.26 ± 0.05 V from that of the stack with no layer, for an unknown cause. So the zero of these shifts is unsure by about that much, and those from the blank were mostly more negative than the measured ones.", "threshold_shift_of_all_cells_V": {"mean": -0.305, "standard_error": 0.086, "cells": 127, "mean_from_the_stack_with_no_layer": -0.042}, "r2SCAN": {"vacuum_step_hafnia_less_silica_eV": -1.598, "slab_gap_eV": 3.487, "highest_filled_state_shares": {"Si": 0.04, "O": 0.95, "Hf": 0.0, "Ge": 0.0, "Mg": 0.01}, "lowest_empty_state_shares": {"Si": 0.08, "O": 0.55, "Hf": 0.04, "Ge": 0.28, "Mg": 0.05}, "threshold_shift_V": -0.007, "largest_force_left_eV_per_angstrom": 0.112, "dopants": {"Ge": {"effective_coordination_number": 3.86, "oxygen_bond_angstrom": 1.762, "share_of_its_oxygens_on_Si": 0.75, "share_of_its_oxygens_on_Hf": 0.38}, "Mg": {"effective_coordination_number": 4.35, "oxygen_bond_angstrom": 2.034, "share_of_its_oxygens_on_Si": 0.36, "share_of_its_oxygens_on_Hf": 0.73}}, "Si_O_Si_bridges": 41, "oxygens_on_one_Si": 14, "O_O_bonds": 0}, "structure_from_the_learned_potentials": {"cell_angstrom": [10.5, 10.5, 28.0], "elements": "Si Si O O Si O O Si O Si Si Si O O O O Si Si O O O O Si O O O O O Si O Si O O O O O Si O Si O Si O O O O O O O O O Si O Si Si Si Si O Si O O O O O Si Si O O O O O O Si O Hf O Hf O O O O O O O O O Hf O Hf Hf O O O O O O Hf Hf O Hf Hf O O O O O O Hf Hf O Hf Hf Hf O O Hf O Hf O O Hf O Hf O O Hf Hf O Hf O O O O O O Hf O O O O Hf O Hf O O O O O O O O O Ge O O Mg Mg Mg Mg Mg O Ge Mg", "tags": "011000010001101000101101010110100101011010111000000101110001111011010101222121111121211212211212111121122221112122212222222212112221112211221111111111111111111111", "positions_angstrom": [[4.136, 7.156, 6.265], [5.968, 9.016, 11.031], [0.49, 7.629, 15.507], [8.192, 3.64, 8.583], [0.783, 10.255, 5.917], [3.46, 0.611, 8.949], [5.888, 6.121, 8.483], [10.2, 0.077, 12.768], [10.328, 5.417, 7.862], [1.398, 2.364, 6.41], [1.23, 7.497, 5.836], [7.058, 6.601, 14.677], [7.446, 8.476, 10.617], [1.045, 3.868, 5.986], [2.63, 2.631, 10.156], [9.166, 0.664, 8.782], [3.33, 0.616, 7.341], [4.938, 7.411, 8.88], [1.218, 4.467, 11.958], [4.761, 0.127, 6.802], [7.54, 2.175, 10.818], [7.168, 5.962, 13.184], [5.347, 4.935, 7.461], [3.078, 0.137, 11.51], [4.253, 4.158, 8.37], [0.656, 0.097, 15.63], [7.31, 9.97, 7.018], [2.197, 7.023, 12.066], [9.036, 8.305, 10.833], [4.71, 5.647, 6.146], [8.46, 3.317, 10.141], [0.608, 2.029, 7.791], [0.932, 1.259, 5.281], [1.018, 0.628, 9.99], [3.703, 7.352, 7.824], [1.212, 6.166, 9.798], [5.804, 9.42, 7.086], [5.123, 2.819, 10.528], [8.533, 5.636, 12.317], [8.168, 1.87, 6.636], [10.47, 1.536, 9.196], [9.794, 10.191, 6.513], [5.886, 1.684, 12.835], [5.876, 0.125, 10.698], [3.431, 5.033, 10.676], [0.265, 6.257, 5.392], [1.03, 7.616, 7.465], [5.348, 8.243, 6.018], [2.071, 10.156, 6.935], [5.714, 8.797, 8.59], [7.937, 3.423, 7.01], [9.985, 2.766, 10.142], [8.584, 0.428, 7.26], [2.597, 0.977, 10.27], [3.864, 3.665, 9.912], [2.01, 5.737, 11.174], [6.418, 3.913, 6.833], [10.377, 4.962, 6.299], [2.784, 7.264, 5.408], [4.843, 7.858, 10.496], [9.606, 9.714, 11.46], [8.328, 4.671, 11.049], [6.424, 2.589, 15.277], [0.256, 6.779, 8.63], [6.046, 1.667, 11.223], [5.9, 8.906, 12.664], [2.973, 2.084, 6.712], [9.698, 7.778, 9.413], [0.846, 8.879, 5.066], [9.219, 7.044, 11.899], [8.918, 4.305, 6.055], [5.34, 1.712, 14.367], [3.605, 0.257, 22.87], [10.225, 7.254, 21.407], [6.091, 2.005, 21.107], [8.696, 5.61, 18.758], [6.089, 5.504, 21.114], [4.81, 7.135, 19.185], [3.81, 2.073, 14.517], [4.503, 5.406, 17.166], [0.936, 9.664, 13.26], [2.256, 0.248, 18.967], [0.84, 9.003, 21.114], [10.061, 9.042, 17.412], [0.838, 5.505, 21.12], [0.885, 7.32, 17.573], [5.6, 0.14, 15.026], [2.312, 2.005, 22.499], [9.386, 9.228, 15.406], [8.854, 3.753, 22.875], [8.814, 2.01, 20.911], [1.938, 2.092, 17.139], [9.969, 0.263, 19.271], [3.567, 2.012, 20.915], [7.624, 7.477, 18.197], [10.225, 3.755, 21.404], [3.356, 2.029, 18.793], [2.307, 7.286, 19.041], [0.629, 3.735, 17.584], [6.039, 0.357, 17.548], [6.09, 9.004, 21.111], [7.31, 0.04, 19.044], [9.817, 3.87, 19.179], [3.566, 9.003, 20.918], [3.603, 3.754, 22.873], [8.812, 5.504, 20.918], [2.311, 5.503, 22.503], [3.487, 9.009, 18.757], [6.9, 4.995, 18.32], [8.638, 9.134, 18.861], [2.311, 9.003, 22.502], [0.74, 0.377, 17.62], [8.854, 0.257, 22.865], [8.852, 7.254, 22.877], [7.56, 9.003, 22.499], [10.009, 7.223, 19.226], [10.228, 0.255, 21.398], [6.412, 3.753, 22.925], [3.562, 5.504, 20.917], [7.562, 2.005, 22.495], [3.602, 7.254, 22.872], [4.978, 0.255, 21.4], [6.415, 0.256, 22.925], [1.162, 3.753, 22.931], [3.275, 5.419, 18.801], [7.56, 5.503, 22.502], [3.467, 8.931, 14.105], [5.865, 3.698, 17.129], [1.165, 0.256, 22.925], [1.162, 7.256, 22.934], [6.412, 7.255, 22.927], [9.008, 0.007, 13.918], [4.727, 0.28, 19.22], [9.781, 5.418, 17.029], [4.974, 3.754, 21.4], [8.814, 9.001, 20.917], [2.072, 3.7, 19.059], [1.771, 5.478, 17.308], [0.84, 2.006, 21.111], [4.975, 7.252, 21.401], [4.668, 3.715, 19.162], [5.841, 6.959, 17.397], [7.935, 10.209, 16.48], [5.102, 8.956, 17.386], [0.834, 3.474, 14.78], [9.876, 2.031, 17.217], [5.885, 7.716, 15.108], [0.067, 1.753, 12.713], [9.489, 4.811, 13.424], [7.214, 2.259, 17.675], [4.693, 1.941, 17.264], [0.34, 3.508, 13.099], [2.177, 8.946, 17.144], [6.745, 5.548, 15.861], [2.02, 1.905, 15.124], [1.824, 9.057, 15.056], [8.666, 1.878, 18.949], [10.017, 5.964, 15.08], [8.245, 1.706, 15.99], [8.48, 7.379, 14.936], [5.152, 9.116, 14.211], [2.53, 8.918, 12.26]]}, "structure_after_r2SCAN": {"cell_angstrom": [10.5, 10.5, 28.0], "elements": "Si Si O O Si O O Si O Si Si Si O O O O Si Si O O O O Si O O O O O Si O Si O O O O O Si O Si O Si O O O O O O O O O Si O Si Si Si Si O Si O O O O O Si Si O O O O O O Si O Hf O Hf O O O O O O O O O Hf O Hf Hf O O O O O O Hf Hf O Hf Hf O O O O O O Hf Hf O Hf Hf Hf O O Hf O Hf O O Hf O Hf O O Hf Hf O Hf O O O O O O Hf O O O O Hf O Hf O O O O O O O O O Ge O O Mg Mg Mg Mg Mg O Ge Mg", "tags": "011000010001101000101101010110100101011010111000000101110001111011010101222121111121211212211212111121122221112122212222222212112221112211221111111111111111111111", "positions_angstrom": [[4.136, 7.156, 6.265], [6.017, 9.023, 10.896], [0.636, 7.463, 15.228], [8.192, 3.64, 8.583], [0.783, 10.255, 5.917], [3.46, 0.611, 8.949], [5.888, 6.121, 8.483], [10.206, 0.083, 12.662], [10.328, 5.417, 7.862], [1.398, 2.364, 6.41], [1.23, 7.497, 5.836], [7.159, 6.554, 14.441], [7.461, 8.41, 10.474], [1.045, 3.868, 5.986], [2.643, 2.637, 10.155], [9.166, 0.664, 8.782], [3.33, 0.616, 7.341], [4.938, 7.411, 8.88], [1.304, 4.439, 11.913], [4.761, 0.127, 6.802], [7.586, 2.172, 10.797], [7.209, 5.925, 12.951], [5.347, 4.935, 7.461], [3.079, 0.147, 11.496], [4.253, 4.158, 8.37], [0.891, -0.061, 15.367], [7.31, 9.97, 7.018], [2.239, 7.0, 12.045], [9.038, 8.321, 10.762], [4.71, 5.647, 6.146], [8.501, 3.298, 10.106], [0.608, 2.029, 7.791], [0.932, 1.259, 5.281], [1.029, 0.604, 9.973], [3.703, 7.352, 7.824], [1.22, 6.163, 9.792], [5.804, 9.42, 7.086], [5.16, 2.805, 10.46], [8.611, 5.635, 12.166], [8.168, 1.87, 6.636], [10.482, 1.516, 9.184], [9.794, 10.191, 6.513], [5.91, 1.529, 12.69], [5.921, 0.117, 10.51], [3.48, 5.039, 10.654], [0.265, 6.257, 5.392], [1.03, 7.616, 7.465], [5.348, 8.243, 6.018], [2.071, 10.156, 6.935], [5.714, 8.797, 8.59], [7.937, 3.423, 7.01], [10.024, 2.754, 10.134], [8.584, 0.428, 7.26], [2.6, 0.99, 10.26], [3.885, 3.658, 9.899], [2.053, 5.727, 11.14], [6.418, 3.913, 6.833], [10.377, 4.962, 6.299], [2.784, 7.264, 5.408], [4.836, 7.865, 10.486], [9.489, 9.773, 11.395], [8.394, 4.703, 10.897], [6.469, 2.565, 15.0], [0.256, 6.779, 8.63], [6.082, 1.629, 11.104], [6.083, 8.975, 12.531], [2.973, 2.084, 6.712], [9.733, 7.823, 9.362], [0.846, 8.879, 5.066], [9.296, 7.058, 11.809], [8.918, 4.305, 6.055], [5.371, 1.63, 14.207], [3.755, 0.061, 22.544], [10.374, 7.059, 21.081], [6.241, 1.809, 20.781], [8.857, 5.42, 18.46], [6.238, 5.308, 20.788], [4.955, 6.946, 18.892], [3.832, 1.93, 14.317], [4.671, 5.228, 16.871], [0.828, 9.492, 13.099], [2.409, 0.054, 18.685], [0.989, 8.807, 20.788], [10.24, 8.864, 17.103], [0.987, 5.31, 20.794], [1.046, 7.122, 17.305], [5.719, 0.075, 14.906], [2.462, 1.81, 22.173], [9.608, 9.081, 15.134], [9.003, 3.558, 22.549], [8.964, 1.814, 20.585], [2.086, 1.894, 16.857], [10.11, 0.077, 18.959], [3.717, 1.816, 20.589], [7.775, 7.277, 17.939], [10.374, 3.559, 21.078], [3.493, 1.846, 18.481], [2.457, 7.086, 18.76], [0.778, 3.553, 17.21], [6.19, 0.183, 17.284], [6.239, 8.808, 20.785], [7.45, -0.129, 18.792], [9.975, 3.67, 18.836], [3.715, 8.807, 20.592], [3.752, 3.558, 22.547], [8.961, 5.308, 20.592], [2.46, 5.308, 22.177], [3.645, 8.815, 18.454], [7.078, 4.772, 18.042], [8.762, 8.974, 18.513], [2.46, 8.807, 22.176], [0.903, 0.205, 17.356], [9.003, 0.061, 22.539], [9.002, 7.059, 22.551], [7.71, 8.807, 22.173], [10.173, 7.038, 18.916], [10.378, 0.059, 21.072], [6.562, 3.558, 22.598], [3.712, 5.308, 20.591], [7.711, 1.81, 22.169], [3.752, 7.058, 22.546], [5.127, 0.059, 21.074], [6.564, 0.061, 22.599], [1.312, 3.557, 22.605], [3.421, 5.226, 18.48], [7.709, 5.307, 22.176], [3.59, 8.921, 13.865], [6.009, 3.515, 16.87], [1.314, 0.06, 22.599], [1.312, 7.061, 22.608], [6.561, 7.059, 22.601], [9.092, 0.16, 13.901], [4.868, 0.091, 18.916], [9.936, 5.271, 16.738], [5.124, 3.558, 21.073], [8.964, 8.805, 20.59], [2.222, 3.523, 18.716], [1.936, 5.309, 16.981], [0.99, 1.811, 20.785], [5.124, 7.057, 21.075], [4.821, 3.526, 18.858], [5.998, 6.791, 17.122], [8.104, 9.928, 16.284], [5.248, 8.771, 17.107], [0.886, 3.364, 14.688], [10.028, 1.821, 16.884], [5.968, 7.625, 14.87], [0.23, 1.704, 12.602], [9.541, 4.747, 13.258], [7.373, 2.026, 17.308], [4.84, 1.759, 16.981], [0.409, 3.466, 13.006], [2.347, 8.734, 16.863], [6.935, 5.486, 15.616], [2.036, 1.663, 14.842], [1.992, 8.85, 14.855], [8.824, 1.706, 18.607], [10.083, 5.873, 14.864], [8.396, 1.428, 15.584], [8.595, 7.316, 14.656], [5.271, 9.073, 14.044], [2.546, 8.89, 12.109]]}, "run_times": ["melt and quench of 2 cells with the learned potential PET-MAD, 64 runs (162 atoms): 1,965 to 5,062 s each on 4 vCPUs (AMD EPYC, Intel Xeon).", "r²SCAN relaxation, 128 runs (162 atoms): 95 to 1,274 s each on 16 vCPUs (AMD EPYC, Intel Xeon).", "HSE06 single point, 3 runs (162 atoms): 422 to 584 s each on 16 vCPUs (AMD EPYC)."]}